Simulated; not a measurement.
{"material": "TiSi on AlSb(001)", "family": "semiconductors under one contact", "design": {"semiconductor": "AlSb", "face": "(001)", "contact": "TiSi"}, "name": "TiSi on AlSb(001)", "semiconductor": "AlSb", "semiconductor_face": "(001)", "contact": "TiSi", "contact_structure": "FeB type", "contact_space_group": "Pnma", "spin": "none, so any magnetic order is left out", "terminating_element": null, "segregated_element": null, "method": "Periodic cells of alternating semiconductor and contact, each with two interfaces and its own orientation of the contact, which takes the strain. The learned potential PET-MAD chose each cell's endings and arrangement. Our DFT code then relaxed all but the semiconductor's middle in r²SCAN (PAW, 480 eV). A barrier joins r²SCAN's Fermi level to the bulk's HSE06 band edges through the electrostatic potential in that middle, with spin–orbit coupling in the valence edge. It and the interface energy are means of the cell's two interfaces. The interface energy is against the bulk semiconductor and the strained contact, whose strain energy is the learned potential's, at the chemical potentials given, which are in the middle of any range that is left free, and against the pure element for any added atoms. That with no reservoir has each cell at the potentials that favour it least, of those that the two crystals allow. A relaxation has settled once its forces are under 0.12 eV/Å and the next step promises under 0.03 eV, or once they are under 0.35 eV/Å and two steps have gained under 0.03 eV.", "check_against_measurements": {"summary": "The calculated electron barriers were compared with 84 published values, for cleanly laid metals and a few silicides on 16 semiconductors, and their difference between two semiconductors under one contact was 0.42 eV off (root mean square), or 0.38 eV without two partly finished cases. Diamond, SiC, GaN and ZnO were then set aside, as their barriers had been 0.6 to 1.2 eV off in separate checks of changing the contact, and on the other eleven it was 0.30 eV off, against 0.58 eV for predicting none, with barriers that were 0.16 eV too low on average, and nearly 0.4 eV on ZnS, ZnTe and CdTe. The difference between two contacts on one III–V crystal was worse than predicting none, and so was that between two nitrides or other such compounds on Si or Ge. On Ge, counting a later comparison, six of the seven contacts that were calculated under 0.35 eV measure 0.49 to 0.60. The ordered alloys, InAs, GaSb, AlSb, AlP, BP, BAs, BeTe, CdSe, the polar faces of CdS, compound contacts on any of these but Si and Ge, hole barriers, interface energies and the effect of changing the face are unchecked.", "properties": {"electron barrier": {"bar": "missed, with an error in a change of 0.42 eV, against a bar of 0.40 and 1.50 for predicting no change, once two partly finished cases are counted", "least_change_taken_as_resolved": "0.45 eV"}}, "failed": {"a barrier's change between two contacts on one III–V crystal": "an error in a change of 0.22 eV, against a bar of 0.40 and 0.17 for predicting no change", "a barrier's change between two nitrides or other such compounds on Si or Ge": "an error in a change of 0.36 eV, against a bar of 0.40 and 0.26 for predicting no change"}}, "notes": ["every interface is clean and at 0 K; the search lets the outer 3 to 4 Å of each crystal mix, which for a reactive metal can take up most or all of the contact, as that may be only 11 Å thick", "the search is short and can miss the lowest arrangement, and the barriers have no image lowering or band bending", "the k-mesh is shifted to leave out the zone's centre, so states at a band's very edge aren't sampled; a negative barrier means that the Fermi level lies in the band, and its size is rough", "VASP supplied the band edges' small steps from the k-mesh to the true extrema, and the spin–orbit shift"], "electron_barrier_eV": 0.84, "hole_barrier_eV": 0.73, "hse06_band_gap_eV": 1.57, "interface_energy_J_per_m2": 1.43, "interface_energy_with_no_reservoir_J_per_m2": 1.79, "values_are": "means over the cells", "cells_without_a_result": 0, "barrier_standard_error_eV": 0.08, "barrier_standard_error_is": "from the 0.14 eV by which such a contact's cells usually scatter", "chemical_potentials_against_the_elements_eV": {"Al": -0.27, "Sb": -0.27, "Ti": -0.8, "Si": -0.8}, "cells": [{"contact_face": "(011)", "contact_strains_percent": [0.1, -5.0], "area_angstrom2": 38.2, "formula": "Al16Sb16Si16Ti20", "electron_barrier_eV": 0.7, "hole_barrier_eV": 0.87, "interface_energy_J_per_m2": 1.08, "k_mesh": [4, 4, 1], "largest_force_eV_per_angstrom": 0.072, "relaxation_settled": true, "thickest_mixed_layer_angstrom": 0.0, "contact_atoms": 36, "contact_atoms_over_3.6_angstrom_from_the_semiconductors": 26, "structure_from_the_learned_potential": {"lattice_angstrom": [[4.37, 4.37, 0.0], [-4.37, 4.37, 0.0], [-1.481, -1.466, 37.901]], "species": ["Ti", "Ti", "Si", "Si", "Si", "Si", "Ti", "Ti", "Ti", "Ti", "Al", "Sb", "Sb", "Al", "Al", "Sb", "Sb", "Al", "Al", "Sb", "Sb", "Al", "Al", "Sb", "Sb", "Al", "Al", "Sb", "Sb", "Al", "Al", "Sb", "Sb", "Al", "Al", "Sb", "Sb", "Al", "Al", "Sb", "Sb", "Al", "Ti", "Ti", "Ti", "Ti", "Si", "Si", "Si", "Si", "Ti", "Ti", "Ti", "Ti", "Si", "Si", "Si", "Si", "Ti", "Ti", "Ti", "Ti", "Si", "Si", "Si", "Si", "Ti", "Ti"], "cartesian_positions_angstrom": [[-3.068, 4.74, -14.821], [2.795, 3.222, -14.823], [-1.076, 1.227, -14.04], [-0.701, 5.225, -14.033], [0.495, 7.149, -13.31], [0.796, 2.394, -13.284], [1.361, 4.742, -12.71], [-1.539, 3.283, -12.674], [-1.563, 6.359, -11.944], [-0.08, 0.35, -11.868], [0.892, 6.542, -10.822], [-2.09, 4.397, -10.061], [2.126, 4.049, -10.044], [-0.011, 0.041, -8.584], [0.007, 4.35, -8.394], [-0.006, 2.146, -6.934], [0.007, 6.608, -6.989], [-2.185, 2.185, -5.408], [2.185, 2.185, -5.408], [-2.185, 4.37, -3.863], [2.185, 4.37, -3.863], [0.0, 0.0, -2.318], [0.0, 4.37, -2.318], [0.0, 2.185, -0.772], [0.0, 6.555, -0.772], [2.185, 6.555, 0.772], [2.185, 2.185, 0.772], [-2.185, 4.37, 2.318], [2.185, 4.37, 2.318], [0.0, 0.0, 3.863], [0.0, 4.37, 3.863], [0.0, 2.185, 5.408], [0.0, 6.555, 5.408], [-2.186, 2.168, 6.944], [2.184, 2.206, 6.936], [-2.136, 4.379, 8.449], [2.141, 4.364, 8.538], [-4.33, 4.366, 9.917], [-0.045, 4.374, 10.12], [0.312, 6.62, 11.568], [-0.033, 2.084, 11.594], [2.185, 3.493, 12.352], [-0.358, 4.465, 13.399], [2.37, 5.945, 13.48], [1.079, 1.55, 14.207], [-0.381, 7.386, 14.238], [-2.405, 3.587, 14.813], [1.582, 3.885, 14.845], [3.51, 5.079, 15.563], [-1.234, 5.454, 15.573], [1.14, 5.955, 16.352], [-0.38, 3.077, 16.353], [-3.245, 4.572, 17.081], [2.619, 3.064, 17.08], [-0.874, 5.04, 17.901], [3.094, 5.437, 17.9], [0.292, 7.007, 18.55], [0.686, 2.24, 18.55], [-1.707, 3.105, 19.355], [1.159, 4.613, 19.363], [-1.715, 6.107, 20.07], [4.162, 4.603, 20.076], [0.656, 6.584, 20.882], [0.26, 2.605, 20.884], [-2.539, 4.173, 21.533], [2.229, 3.77, 21.532], [-0.168, 4.647, 22.35], [-1.676, 1.772, 22.352]]}, "structure_relaxed_in_r2scan": {"lattice_angstrom": [[4.37, 4.37, 0.0], [-4.37, 4.37, 0.0], [-1.501, -1.49, 37.919]], "species": ["Ti", "Ti", "Si", "Si", "Si", "Si", "Ti", "Ti", "Ti", "Ti", "Al", "Sb", "Sb", "Al", "Al", "Sb", "Sb", "Al", "Al", "Sb", "Sb", "Al", "Al", "Sb", "Sb", "Al", "Al", "Sb", "Sb", "Al", "Al", "Sb", "Sb", "Al", "Al", "Sb", "Sb", "Al", "Al", "Sb", "Sb", "Al", "Ti", "Ti", "Ti", "Ti", "Si", "Si", "Si", "Si", "Ti", "Ti", "Ti", "Ti", "Si", "Si", "Si", "Si", "Ti", "Ti", "Ti", "Ti", "Si", "Si", "Si", "Si", "Ti", "Ti"], "cartesian_positions_angstrom": [[-3.057, 4.722, -14.802], [2.781, 3.244, -14.814], [-1.079, 1.238, -14.068], [-0.696, 5.21, -14.025], [0.482, 7.142, -13.317], [0.799, 2.397, -13.336], [1.394, 4.735, -12.717], [-1.558, 3.292, -12.653], [-1.582, 6.38, -11.942], [-0.131, 0.364, -11.906], [0.894, 6.518, -10.836], [-2.135, 4.425, -10.05], [2.166, 4.012, -10.022], [-0.009, 0.023, -8.546], [0.025, 4.376, -8.427], [-0.006, 2.172, -6.937], [0.004, 6.594, -6.958], [-2.185, 2.185, -5.408], [2.185, 2.185, -5.408], [-2.185, 4.37, -3.863], [2.185, 4.37, -3.863], [0.0, 0.0, -2.318], [0.0, 4.37, -2.318], [0.0, 2.185, -0.772], [0.0, 6.555, -0.772], [2.185, 6.555, 0.772], [2.185, 2.185, 0.772], [-2.185, 4.37, 2.318], [2.185, 4.37, 2.318], [0.0, 0.0, 3.863], [0.0, 4.37, 3.863], [0.0, 2.185, 5.408], [0.0, 6.555, 5.408], [-2.186, 2.189, 6.945], [2.186, 2.191, 6.936], [-2.166, 4.383, 8.47], [2.151, 4.369, 8.493], [-4.371, 4.352, 9.959], [-0.017, 4.384, 10.079], [0.356, 6.581, 11.553], [-0.056, 2.139, 11.584], [2.221, 3.486, 12.368], [-0.364, 4.511, 13.436], [2.358, 5.962, 13.472], [1.08, 1.57, 14.185], [-0.365, 7.357, 14.246], [-2.396, 3.583, 14.866], [1.598, 3.9, 14.848], [3.532, 5.078, 15.556], [-1.235, 5.461, 15.598], [1.128, 5.972, 16.346], [-0.35, 3.069, 16.333], [-3.237, 4.559, 17.103], [2.606, 3.074, 17.081], [-0.862, 5.024, 17.911], [3.081, 5.445, 17.894], [0.294, 7.004, 18.556], [0.681, 2.249, 18.553], [-1.722, 3.125, 19.372], [1.179, 4.599, 19.378], [-1.714, 6.075, 20.07], [4.129, 4.607, 20.077], [0.636, 6.574, 20.896], [0.25, 2.591, 20.893], [-2.562, 4.173, 21.555], [2.231, 3.747, 21.537], [-0.191, 4.648, 22.368], [-1.675, 1.751, 22.346]]}}, {"contact_face": "(001)", "contact_strains_percent": [6.2, -4.9], "area_angstrom2": 95.5, "formula": "Al41Sb41Si42Ti46", "electron_barrier_eV": 0.94, "hole_barrier_eV": 0.64, "interface_energy_J_per_m2": 1.61, "rough_electron_barriers_at_the_semiconductors_upper_and_lower_faces_from_the_field_in_its_middle_eV": [1.16, 0.71], "k_mesh": [4, 4, 1], "largest_force_eV_per_angstrom": 0.052, "relaxation_settled": true, "thickest_mixed_layer_angstrom": 0.7, "contact_atoms": 88, "contact_atoms_over_3.6_angstrom_from_the_semiconductors": 59, "structure_from_the_learned_potential": {"lattice_angstrom": [[4.37, 8.74, 0.0], [-8.74, 4.37, 0.0], [-2.12, -1.185, 38.816]], "species": ["Si", "Si", "Si", "Si", "Ti", "Ti", "Ti", "Ti", "Si", "Ti", "Ti", "Ti", "Si", "Si", "Ti", "Si", "Ti", "Si", "Si", "Ti", "Ti", "Si", "Si", "Ti", "Al", "Al", "Ti", "Al", "Al", "Al", "Al", "Sb", "Sb", "Sb", "Sb", "Sb", "Al", "Al", "Al", "Al", "Al", "Sb", "Sb", "Sb", "Sb", "Sb", "Al", "Al", "Al", "Al", "Al", "Sb", "Sb", "Sb", "Sb", "Sb", "Al", "Al", "Al", "Al", "Al", "Sb", "Sb", "Sb", "Sb", "Sb", "Al", "Al", "Al", "Al", "Al", "Sb", "Sb", "Sb", "Sb", "Sb", "Al", "Al", "Al", "Al", "Al", "Sb", "Sb", "Sb", "Sb", "Sb", "Al", "Al", "Al", "Al", "Al", "Sb", "Sb", "Sb", "Sb", "Sb", "Al", "Al", "Al", "Al", "Al", "Sb", "Sb", "Sb", "Sb", "Ti", "Sb", "Sb", "Si", "Si", "Ti", "Ti", "Ti", "Ti", "Ti", "Ti", "Si", "Ti", "Si", "Si", "Si", "Ti", "Si", "Si", "Si", "Si", "Ti", "Ti", "Ti", "Ti", "Ti", "Ti", "Ti", "Ti", "Si", "Si", "Si", "Si", "Si", "Si", "Si", "Si", "Ti", "Ti", "Ti", "Ti", "Ti", "Ti", "Ti", "Ti", "Si", "Si", "Si", "Si", "Si", "Si", "Si", "Si", "Ti", "Ti", "Ti", "Ti", "Ti", "Ti", "Ti", "Ti", "Si", "Si", "Si", "Si"], "cartesian_positions_angstrom": [[-0.565, 3.088, -16.032], [-3.902, 1.948, -16.004], [-2.829, 9.618, -15.864], [-6.019, 8.582, -15.862], [2.73, 9.468, -15.835], [-7.08, 6.211, -15.813], [-3.812, 7.262, -15.754], [-0.557, 8.35, -15.74], [-2.428, 3.105, -14.662], [-3.561, 12.094, -14.543], [-4.681, 4.401, -14.523], [1.874, 6.627, -14.502], [-1.32, 10.744, -14.486], [0.802, 4.264, -14.498], [-1.468, 5.523, -14.421], [-4.625, 9.743, -14.248], [-0.312, 2.182, -13.508], [3.075, 8.606, -13.386], [-6.777, 5.295, -13.388], [0.842, 9.96, -13.348], [-5.893, 7.688, -13.318], [-3.683, 6.441, -13.282], [-0.188, 7.478, -13.238], [-2.442, 8.772, -13.244], [-2.864, 3.957, -12.437], [-1.545, 11.649, -12.218], [0.193, 4.792, -12.138], [1.898, 6.925, -11.799], [-1.82, 6.59, -11.545], [-7.516, 6.433, -11.24], [-1.558, 2.013, -11.215], [-6.415, 8.775, -10.332], [-2.182, 9.008, -10.321], [-6.564, 4.29, -9.975], [-2.167, 4.468, -9.836], [2.139, 8.658, -9.806], [-4.266, 8.752, -8.642], [-0.159, 8.779, -8.531], [0.196, 4.36, -8.518], [-4.347, 12.971, -8.404], [-4.446, 4.434, -8.391], [-4.379, 2.193, -6.95], [-4.373, 6.646, -6.966], [-4.376, 10.808, -6.925], [0.026, 2.149, -6.991], [-0.003, 6.572, -6.987], [2.185, 6.555, -5.408], [-2.185, 2.185, -5.408], [-2.185, 6.555, -5.408], [-2.185, 10.925, -5.408], [-6.555, 6.555, -5.408], [2.185, 8.74, -3.863], [-2.185, 4.37, -3.863], [-2.185, 8.74, -3.863], [-6.555, 4.37, -3.863], [2.185, 4.37, -3.863], [-4.37, 8.74, -2.318], [0.0, 0.0, -2.318], [0.0, 4.37, -2.318], [0.0, 8.74, -2.318], [-4.37, 4.37, -2.318], [-4.37, 10.925, -0.772], [0.0, 2.185, -0.772], [0.0, 6.555, -0.772], [-4.37, 2.185, -0.772], [-4.37, 6.555, -0.772], [-2.185, 6.555, 0.772], [-2.185, 10.925, 0.772], [-6.555, 6.555, 0.772], [2.185, 6.555, 0.772], [-2.185, 2.185, 0.772], [-2.185, 8.74, 2.318], [-6.555, 4.37, 2.318], [2.185, 4.37, 2.318], [2.185, 8.74, 2.318], [-2.185, 4.37, 2.318], [0.0, 4.37, 3.863], [0.0, 8.74, 3.863], [-4.37, 4.37, 3.863], [-4.37, 8.74, 3.863], [-4.37, 13.11, 3.863], [0.0, 6.555, 5.408], [-4.37, 2.185, 5.408], [-4.37, 6.555, 5.408], [-4.37, 10.925, 5.408], [0.0, 2.185, 5.408], [-6.543, 6.612, 6.963], [2.206, 6.604, 7.006], [-2.174, 2.119, 6.86], [-2.194, 6.631, 7.006], [-2.224, 10.802, 6.943], [-6.506, 4.326, 8.29], [-2.315, 4.295, 8.318], [2.061, 8.814, 8.517], [-6.391, 8.796, 8.652], [-2.217, 8.753, 8.72], [-0.134, 4.415, 9.703], [0.039, 0.105, 9.806], [-4.451, 3.38, 9.834], [-0.022, 9.385, 10.322], [-4.252, 8.153, 10.504], [0.54, 2.312, 11.272], [-4.096, 5.511, 11.463], [-0.62, 6.384, 11.546], [2.884, 7.289, 11.659], [1.747, 4.857, 11.743], [-6.772, 3.537, 11.797], [-2.668, 2.163, 12.464], [-1.682, 9.669, 12.823], [-4.934, 8.529, 12.927], [0.596, 8.354, 13.031], [-0.405, 0.55, 13.144], [-2.699, 7.26, 13.123], [-6.162, 6.176, 13.148], [-3.461, 4.329, 14.257], [-0.279, 5.533, 14.274], [1.792, 4.048, 14.268], [3.028, 6.392, 14.348], [-1.087, 3.086, 14.368], [-0.153, 10.67, 14.376], [-3.448, 9.564, 14.434], [-2.412, 11.892, 14.448], [0.928, 7.448, 15.39], [-5.628, 5.196, 15.42], [-2.4, 6.34, 15.432], [4.188, 8.441, 15.47], [1.998, 9.808, 15.47], [-4.679, 7.582, 15.51], [-1.321, 8.665, 15.511], [0.862, 2.035, 15.583], [1.703, 4.986, 16.743], [-1.576, 3.921, 16.778], [-3.768, 10.456, 16.815], [-4.832, 2.805, 16.779], [-0.527, 6.285, 16.872], [-3.813, 5.17, 16.901], [2.725, 7.341, 16.923], [-7.071, 4.072, 16.942], [0.56, 2.992, 17.923], [-2.703, 1.891, 17.878], [-4.914, 8.446, 17.922], [-1.632, 9.536, 17.9], [-5.936, 6.097, 18.044], [-0.472, 0.628, 18.036], [-2.666, 7.182, 18.032], [0.612, 8.288, 18.016], [-0.253, 5.392, 19.273], [-3.52, 4.292, 19.282], [3.043, 6.473, 19.296], [-2.41, 11.926, 19.298], [1.994, 4.133, 19.408], [-1.279, 3.032, 19.385], [-3.463, 9.579, 19.402], [-0.172, 10.665, 19.363], [-5.642, 5.22, 20.429], [4.205, 8.493, 20.408], [-2.385, 6.301, 20.426], [0.909, 7.389, 20.396], [0.852, 2.121, 20.546], [1.96, 9.731, 20.46], [-4.62, 7.574, 20.544], [-1.327, 8.635, 20.47], [1.712, 5.025, 21.804], [-1.542, 3.932, 21.76], [-3.785, 10.458, 21.784], [-4.86, 2.81, 21.721], [-0.538, 6.274, 21.899], [-3.807, 5.151, 21.933], [2.746, 7.373, 21.882], [-7.083, 4.071, 21.906]]}, "structure_relaxed_in_r2scan": {"lattice_angstrom": [[4.37, 8.74, 0.0], [-8.74, 4.37, 0.0], [-2.129, -1.19, 38.828]], "species": ["Si", "Si", "Si", "Si", "Ti", "Ti", "Ti", "Ti", "Si", "Ti", "Ti", "Ti", "Si", "Si", "Ti", "Si", "Ti", "Si", "Si", "Ti", "Ti", "Si", "Si", "Ti", "Al", "Al", "Ti", "Al", "Al", "Al", "Al", "Sb", "Sb", "Sb", "Sb", "Sb", "Al", "Al", "Al", "Al", "Al", "Sb", "Sb", "Sb", "Sb", "Sb", "Al", "Al", "Al", "Al", "Al", "Sb", "Sb", "Sb", "Sb", "Sb", "Al", "Al", "Al", "Al", "Al", "Sb", "Sb", "Sb", "Sb", "Sb", "Al", "Al", "Al", "Al", "Al", "Sb", "Sb", "Sb", "Sb", "Sb", "Al", "Al", "Al", "Al", "Al", "Sb", "Sb", "Sb", "Sb", "Sb", "Al", "Al", "Al", "Al", "Al", "Sb", "Sb", "Sb", "Sb", "Sb", "Al", "Al", "Al", "Al", "Al", "Sb", "Sb", "Sb", "Sb", "Ti", "Sb", "Sb", "Si", "Si", "Ti", "Ti", "Ti", "Ti", "Ti", "Ti", "Si", "Ti", "Si", "Si", "Si", "Ti", "Si", "Si", "Si", "Si", "Ti", "Ti", "Ti", "Ti", "Ti", "Ti", "Ti", "Ti", "Si", "Si", "Si", "Si", "Si", "Si", "Si", "Si", "Ti", "Ti", "Ti", "Ti", "Ti", "Ti", "Ti", "Ti", "Si", "Si", "Si", "Si", "Si", "Si", "Si", "Si", "Ti", "Ti", "Ti", "Ti", "Ti", "Ti", "Ti", "Ti", "Si", "Si", "Si", "Si"], "cartesian_positions_angstrom": [[-0.556, 3.106, -16.047], [-3.892, 1.952, -16.025], [-2.822, 9.614, -15.883], [-6.014, 8.593, -15.878], [2.74, 9.492, -15.831], [-7.086, 6.222, -15.815], [-3.818, 7.273, -15.76], [-0.535, 8.357, -15.74], [-2.42, 3.11, -14.682], [-3.542, 12.076, -14.57], [-4.666, 4.376, -14.529], [1.892, 6.631, -14.51], [-1.293, 10.71, -14.492], [0.811, 4.287, -14.516], [-1.452, 5.547, -14.432], [-4.607, 9.723, -14.254], [-0.302, 2.223, -13.523], [3.112, 8.612, -13.372], [-6.772, 5.295, -13.411], [0.865, 9.926, -13.36], [-5.894, 7.69, -13.346], [-3.69, 6.427, -13.272], [-0.181, 7.478, -13.196], [-2.45, 8.751, -13.266], [-2.78, 3.98, -12.46], [-1.673, 11.61, -12.258], [0.209, 4.801, -12.152], [1.882, 6.95, -11.806], [-1.85, 6.579, -11.575], [-7.498, 6.424, -11.257], [-1.49, 2.05, -11.21], [-6.461, 8.759, -10.256], [-2.202, 9.009, -10.294], [-6.578, 4.272, -9.978], [-2.13, 4.498, -9.808], [2.12, 8.69, -9.818], [-4.271, 8.735, -8.632], [-0.178, 8.78, -8.536], [0.191, 4.372, -8.48], [-4.353, 12.978, -8.401], [-4.449, 4.426, -8.393], [-4.382, 2.187, -6.945], [-4.376, 6.633, -6.956], [-4.378, 10.807, -6.921], [0.018, 2.15, -6.976], [0.0, 6.583, -6.97], [2.185, 6.555, -5.408], [-2.185, 2.185, -5.408], [-2.185, 6.555, -5.408], [-2.185, 10.925, -5.408], [-6.555, 6.555, -5.408], [2.185, 8.74, -3.863], [-2.185, 4.37, -3.863], [-2.185, 8.74, -3.863], [-6.555, 4.37, -3.863], [2.185, 4.37, -3.863], [-4.37, 8.74, -2.318], [0.0, 0.0, -2.318], [0.0, 4.37, -2.318], [0.0, 8.74, -2.318], [-4.37, 4.37, -2.318], [-4.37, 10.925, -0.772], [0.0, 2.185, -0.772], [0.0, 6.555, -0.772], [-4.37, 2.185, -0.772], [-4.37, 6.555, -0.772], [-2.185, 6.555, 0.772], [-2.185, 10.925, 0.772], [-6.555, 6.555, 0.772], [2.185, 6.555, 0.772], [-2.185, 2.185, 0.772], [-2.185, 8.74, 2.318], [-6.555, 4.37, 2.318], [2.185, 4.37, 2.318], [2.185, 8.74, 2.318], [-2.185, 4.37, 2.318], [0.0, 4.37, 3.863], [0.0, 8.74, 3.863], [-4.37, 4.37, 3.863], [-4.37, 8.74, 3.863], [-4.37, 13.11, 3.863], [0.0, 6.555, 5.408], [-4.37, 2.185, 5.408], [-4.37, 6.555, 5.408], [-4.37, 10.925, 5.408], [0.0, 2.185, 5.408], [-6.547, 6.598, 6.975], [2.208, 6.606, 7.01], [-2.171, 2.127, 6.853], [-2.187, 6.642, 7.004], [-2.221, 10.795, 6.95], [-6.522, 4.308, 8.309], [-2.302, 4.305, 8.304], [2.047, 8.825, 8.505], [-6.378, 8.781, 8.657], [-2.2, 8.746, 8.746], [-0.129, 4.408, 9.721], [0.015, 0.079, 9.82], [-4.425, 3.384, 9.803], [-0.001, 9.42, 10.34], [-4.266, 8.133, 10.52], [0.568, 2.288, 11.242], [-4.128, 5.493, 11.458], [-0.619, 6.331, 11.59], [2.872, 7.297, 11.651], [1.737, 4.834, 11.781], [-6.708, 3.534, 11.838], [-2.634, 2.17, 12.436], [-1.67, 9.676, 12.833], [-4.935, 8.556, 12.954], [0.592, 8.374, 13.025], [-0.394, 0.548, 13.163], [-2.698, 7.258, 13.129], [-6.192, 6.209, 13.143], [-3.434, 4.325, 14.267], [-0.262, 5.528, 14.285], [1.8, 4.054, 14.276], [3.031, 6.396, 14.35], [-1.086, 3.09, 14.355], [-0.132, 10.69, 14.366], [-3.457, 9.58, 14.433], [-2.414, 11.876, 14.48], [0.928, 7.46, 15.391], [-5.625, 5.192, 15.413], [-2.394, 6.343, 15.427], [4.188, 8.431, 15.483], [2.006, 9.815, 15.47], [-4.675, 7.589, 15.509], [-1.321, 8.678, 15.511], [0.86, 2.023, 15.58], [1.698, 4.996, 16.751], [-1.578, 3.93, 16.788], [-3.775, 10.46, 16.824], [-4.824, 2.813, 16.776], [-0.531, 6.3, 16.878], [-3.812, 5.183, 16.908], [2.721, 7.35, 16.938], [-7.07, 4.077, 16.953], [0.561, 2.994, 17.912], [-2.699, 1.896, 17.878], [-4.917, 8.45, 17.917], [-1.631, 9.543, 17.898], [-5.934, 6.097, 18.056], [-0.469, 0.625, 18.054], [-2.669, 7.19, 18.036], [0.613, 8.294, 18.029], [-0.252, 5.398, 19.278], [-3.518, 4.295, 19.279], [3.045, 6.466, 19.305], [-2.411, 11.925, 19.307], [1.992, 4.128, 19.399], [-1.275, 3.032, 19.382], [-3.46, 9.571, 19.398], [-0.168, 10.665, 19.356], [-5.642, 5.216, 20.435], [4.205, 8.49, 20.417], [-2.386, 6.302, 20.432], [0.911, 7.389, 20.399], [0.853, 2.122, 20.546], [1.961, 9.737, 20.463], [-4.625, 7.573, 20.54], [-1.322, 8.64, 20.467], [1.716, 5.021, 21.794], [-1.545, 3.938, 21.764], [-3.784, 10.445, 21.79], [-4.862, 2.805, 21.72], [-0.534, 6.282, 21.908], [-3.814, 5.161, 21.937], [2.742, 7.377, 21.892], [-7.086, 4.075, 21.916]]}}, {"contact_face": "(001)", "contact_strains_percent": [0.3, -3.3], "area_angstrom2": 114.6, "formula": "Al54Sb55Si59Ti61", "electron_barrier_eV": 0.87, "hole_barrier_eV": 0.7, "interface_energy_J_per_m2": 1.61, "k_mesh": [4, 2, 1], "largest_force_eV_per_angstrom": 0.059, "relaxation_settled": true, "thickest_mixed_layer_angstrom": 0.0, "contact_atoms": 120, "contact_atoms_over_3.6_angstrom_from_the_semiconductors": 82, "structure_from_the_learned_potential": {"lattice_angstrom": [[4.37, 8.74, 0.0], [-8.74, 8.74, 0.0], [0.309, 1.927, 43.404]], "species": ["Si", "Si", "Si", "Si", "Si", "Ti", "Ti", "Ti", "Ti", "Ti", "Ti", "Ti", "Ti", "Ti", "Ti", "Si", "Si", "Si", "Si", "Si", "Ti", "Si", "Si", "Ti", "Ti", "Si", "Ti", "Si", "Ti", "Sb", "Sb", "Sb", "Sb", "Sb", "Sb", "Sb", "Al", "Al", "Al", "Al", "Al", "Al", "Sb", "Sb", "Sb", "Sb", "Sb", "Sb", "Al", "Al", "Al", "Al", "Al", "Al", "Sb", "Sb", "Sb", "Sb", "Sb", "Sb", "Al", "Al", "Al", "Al", "Al", "Al", "Sb", "Sb", "Sb", "Sb", "Sb", "Sb", "Al", "Al", "Al", "Al", "Al", "Al", "Sb", "Sb", "Sb", "Sb", "Sb", "Sb", "Al", "Al", "Al", "Al", "Al", "Al", "Sb", "Sb", "Sb", "Sb", "Sb", "Sb", "Al", "Al", "Al", "Al", "Al", "Al", "Sb", "Sb", "Sb", "Sb", "Sb", "Sb", "Al", "Al", "Al", "Al", "Al", "Al", "Sb", "Sb", "Sb", "Sb", "Sb", "Sb", "Al", "Al", "Al", "Al", "Al", "Al", "Sb", "Sb", "Sb", "Sb", "Sb", "Sb", "Al", "Al", "Al", "Al", "Al", "Al", "Ti", "Ti", "Si", "Ti", "Si", "Ti", "Si", "Si", "Ti", "Si", "Ti", "Si", "Si", "Si", "Si", "Ti", "Si", "Ti", "Ti", "Ti", "Ti", "Ti", "Ti", "Ti", "Ti", "Si", "Ti", "Si", "Si", "Si", "Si", "Si", "Si", "Si", "Si", "Si", "Ti", "Ti", "Ti", "Ti", "Ti", "Ti", "Ti", "Ti", "Ti", "Ti", "Si", "Si", "Si", "Si", "Si", "Si", "Si", "Si", "Si", "Si", "Ti", "Ti", "Ti", "Ti", "Ti", "Ti", "Ti", "Ti", "Ti", "Ti", "Si", "Si", "Si", "Si", "Si", "Si", "Si", "Si", "Si", "Si", "Ti", "Ti", "Ti", "Ti", "Ti", "Ti", "Ti", "Ti", "Ti", "Ti", "Si", "Si", "Si", "Si", "Si"], "cartesian_positions_angstrom": [[-0.109, 12.194, -17.482], [0.784, 8.728, -17.443], [-5.394, 6.959, -17.451], [1.646, 5.247, -17.407], [-6.257, 10.486, -17.382], [-1.397, 9.966, -17.409], [-0.505, 6.501, -17.391], [-2.292, 13.455, -17.374], [-7.547, 8.225, -17.352], [0.317, 3.004, -17.283], [3.088, 9.395, -16.086], [-4.788, 14.665, -16.075], [-3.136, 7.563, -16.065], [-2.206, 4.1, -16.062], [-3.981, 11.093, -16.052], [-4.387, 5.334, -16.057], [-5.279, 8.84, -15.993], [0.913, 10.614, -15.987], [-6.094, 12.421, -15.914], [1.797, 7.18, -15.903], [-1.032, 11.886, -15.035], [-1.404, 6.213, -14.999], [-2.313, 9.649, -14.974], [-0.148, 8.51, -14.944], [0.749, 4.991, -14.923], [-3.14, 13.162, -14.869], [-6.17, 6.63, -14.858], [-3.88, 16.854, -14.831], [-6.908, 10.298, -14.755], [-0.631, 2.655, -14.04], [-3.621, 4.447, -13.477], [-4.406, 10.605, -13.205], [-4.439, 14.888, -13.179], [-4.174, 7.622, -13.145], [-0.058, 10.374, -12.804], [0.017, 6.714, -12.784], [-6.922, 10.852, -11.953], [-6.489, 6.662, -11.758], [-2.06, 2.266, -11.665], [-2.27, 6.629, -11.431], [-2.299, 10.894, -11.45], [2.26, 6.524, -11.381], [-6.628, 8.81, -10.147], [-2.138, 13.204, -10.148], [-6.575, 12.933, -10.137], [2.283, 8.815, -10.029], [-2.17, 4.374, -9.987], [-2.224, 8.776, -9.846], [-4.354, 13.088, -8.591], [-0.019, 13.107, -8.496], [0.043, 4.364, -8.484], [0.052, 8.773, -8.478], [-4.484, 8.76, -8.479], [-8.69, 8.726, -8.46], [0.008, 2.179, -6.944], [0.022, 6.564, -6.965], [0.004, 10.944, -6.941], [-4.39, 6.557, -6.962], [-4.375, 10.952, -6.967], [-4.376, 15.249, -6.982], [-6.555, 6.555, -5.408], [-6.555, 10.925, -5.408], [2.185, 6.555, -5.408], [-2.185, 2.185, -5.408], [-2.185, 6.555, -5.408], [-2.185, 10.925, -5.408], [-6.555, 8.74, -3.863], [2.185, 4.37, -3.863], [2.185, 8.74, -3.863], [-2.185, 4.37, -3.863], [-2.185, 8.74, -3.863], [-2.185, 13.11, -3.863], [-4.37, 4.37, -2.318], [-4.37, 8.74, -2.318], [-4.37, 13.11, -2.318], [0.0, 0.0, -2.318], [0.0, 4.37, -2.318], [0.0, 8.74, -2.318], [-4.37, 6.555, -0.772], [-4.37, 10.925, -0.772], [-4.37, 15.295, -0.772], [0.0, 2.185, -0.772], [0.0, 6.555, -0.772], [0.0, 10.925, -0.772], [-2.185, 2.185, 0.772], [-2.185, 6.555, 0.772], [-2.185, 10.925, 0.772], [-6.555, 6.555, 0.772], [-6.555, 10.925, 0.772], [2.185, 6.555, 0.772], [-2.185, 4.37, 2.318], [-2.185, 8.74, 2.318], [-2.185, 13.11, 2.318], [-6.555, 8.74, 2.318], [2.185, 4.37, 2.318], [2.185, 8.74, 2.318], [0.0, 0.0, 3.863], [0.0, 4.37, 3.863], [0.0, 8.74, 3.863], [-4.37, 4.37, 3.863], [-4.37, 8.74, 3.863], [-4.37, 13.11, 3.863], [0.0, 2.185, 5.408], [0.0, 6.555, 5.408], [0.0, 10.925, 5.408], [-4.37, 6.555, 5.408], [-4.37, 10.925, 5.408], [-4.37, 15.295, 5.408], [-6.556, 6.554, 6.953], [-6.553, 10.847, 6.955], [2.195, 6.557, 6.928], [-2.187, 2.189, 6.956], [-2.192, 6.562, 6.929], [-2.193, 10.971, 6.953], [-6.409, 13.077, 8.4], [-2.313, 8.763, 8.462], [-2.109, 4.4, 8.5], [2.179, 8.727, 8.504], [-2.224, 13.146, 8.551], [-6.578, 8.68, 8.578], [-0.104, 8.691, 9.893], [0.191, 4.329, 9.913], [-4.342, 4.59, 9.967], [-4.42, 17.298, 10.121], [-4.402, 8.808, 10.158], [-4.395, 13.1, 10.171], [0.02, 11.01, 11.268], [0.242, 2.12, 11.4], [-0.054, 6.513, 11.419], [-4.421, 6.661, 11.771], [-4.632, 15.178, 11.807], [-4.402, 10.953, 11.832], [-2.17, 5.465, 12.659], [-1.964, 2.668, 12.746], [-1.945, 11.494, 13.099], [-2.329, 15.24, 13.207], [-6.808, 10.56, 13.485], [1.28, 7.13, 13.663], [0.296, 9.858, 13.725], [-4.966, 14.707, 14.718], [-2.83, 13.247, 14.706], [-3.343, 7.389, 14.711], [-7.963, 8.191, 14.725], [-4.201, 10.995, 14.722], [-2.052, 9.605, 14.748], [-1.085, 6.317, 14.805], [2.866, 9.323, 14.82], [-0.171, 2.852, 14.838], [-2.299, 4.051, 14.958], [-5.967, 12.46, 15.713], [-5.158, 8.846, 15.726], [-4.305, 5.322, 15.804], [1.068, 10.637, 15.973], [-1.146, 11.78, 15.95], [1.989, 7.192, 16.01], [0.636, 4.976, 16.018], [-0.24, 8.391, 16.025], [-6.416, 6.636, 16.027], [-7.245, 10.216, 16.047], [-3.64, 13.026, 17.218], [-4.496, 16.556, 17.246], [-2.811, 9.519, 17.258], [-1.938, 6.028, 17.281], [-4.959, 10.802, 17.261], [-1.05, 2.576, 17.31], [-4.113, 7.287, 17.274], [-5.778, 14.283, 17.336], [-3.246, 3.814, 17.381], [2.073, 9.066, 17.422], [-0.134, 4.698, 18.446], [-1.023, 8.166, 18.434], [-1.897, 11.656, 18.404], [-2.776, 15.166, 18.436], [-8.002, 9.944, 18.455], [1.16, 6.912, 18.528], [0.258, 10.402, 18.535], [-5.001, 5.17, 18.506], [-5.85, 8.669, 18.482], [-6.714, 12.177, 18.481], [-5.036, 14.532, 19.795], [2.847, 9.298, 19.828], [-2.415, 4.038, 19.799], [-3.31, 7.524, 19.757], [-4.185, 11.025, 19.752], [-3.749, 16.771, 19.861], [-0.249, 2.802, 19.882], [-1.144, 6.281, 19.878], [-2.029, 9.765, 19.854], [-2.892, 13.252, 19.842], [1.93, 7.161, 20.957], [1.051, 10.647, 20.953], [-4.2, 5.396, 20.932], [-5.075, 8.896, 20.923], [-5.945, 12.4, 20.935], [0.646, 4.928, 21.035], [-0.234, 8.412, 21.024], [-1.112, 11.896, 21.008], [-6.354, 6.652, 21.009], [-7.222, 10.164, 21.025], [-4.534, 16.536, 22.3], [-1.039, 2.561, 22.311], [-1.918, 6.04, 22.306], [-2.798, 9.53, 22.289], [-3.667, 13.03, 22.286], [-5.816, 14.298, 22.383], [2.052, 9.058, 22.392], [-3.204, 3.806, 22.373], [-4.081, 7.296, 22.355], [-4.951, 10.796, 22.361], [-0.125, 4.698, 23.474], [-1.015, 8.175, 23.45], [-1.902, 11.661, 23.44], [-2.77, 15.158, 23.448], [-8.003, 9.933, 23.461], [1.152, 6.927, 23.552], [0.262, 10.412, 23.534], [-4.99, 5.158, 23.509], [-5.858, 8.659, 23.512], [-6.713, 12.17, 23.547], [-5.039, 14.527, 24.822], [2.849, 9.292, 24.823], [-2.394, 4.035, 24.796], [-3.299, 7.532, 24.783], [-4.189, 11.027, 24.804], [-3.751, 16.762, 24.884], [-0.24, 2.797, 24.895], [-1.135, 6.285, 24.905], [-2.027, 9.765, 24.888], [-2.897, 13.254, 24.887]]}, "structure_relaxed_in_r2scan": {"lattice_angstrom": [[4.37, 8.74, 0.0], [-8.74, 8.74, 0.0], [0.311, 1.943, 43.43]], "species": ["Si", "Si", "Si", "Si", "Si", "Ti", "Ti", "Ti", "Ti", "Ti", "Ti", "Ti", "Ti", "Ti", "Ti", "Si", "Si", "Si", "Si", "Si", "Ti", "Si", "Si", "Ti", "Ti", "Si", "Ti", "Si", "Ti", "Sb", "Sb", "Sb", "Sb", "Sb", "Sb", "Sb", "Al", "Al", "Al", "Al", "Al", "Al", "Sb", "Sb", "Sb", "Sb", "Sb", "Sb", "Al", "Al", "Al", "Al", "Al", "Al", "Sb", "Sb", "Sb", "Sb", "Sb", "Sb", "Al", "Al", "Al", "Al", "Al", "Al", "Sb", "Sb", "Sb", "Sb", "Sb", "Sb", "Al", "Al", "Al", "Al", "Al", "Al", "Sb", "Sb", "Sb", "Sb", "Sb", "Sb", "Al", "Al", "Al", "Al", "Al", "Al", "Sb", "Sb", "Sb", "Sb", "Sb", "Sb", "Al", "Al", "Al", "Al", "Al", "Al", "Sb", "Sb", "Sb", "Sb", "Sb", "Sb", "Al", "Al", "Al", "Al", "Al", "Al", "Sb", "Sb", "Sb", "Sb", "Sb", "Sb", "Al", "Al", "Al", "Al", "Al", "Al", "Sb", "Sb", "Sb", "Sb", "Sb", "Sb", "Al", "Al", "Al", "Al", "Al", "Al", "Ti", "Ti", "Si", "Ti", "Si", "Ti", "Si", "Si", "Ti", "Si", "Ti", "Si", "Si", "Si", "Si", "Ti", "Si", "Ti", "Ti", "Ti", "Ti", "Ti", "Ti", "Ti", "Ti", "Si", "Ti", "Si", "Si", "Si", "Si", "Si", "Si", "Si", "Si", "Si", "Ti", "Ti", "Ti", "Ti", "Ti", "Ti", "Ti", "Ti", "Ti", "Ti", "Si", "Si", "Si", "Si", "Si", "Si", "Si", "Si", "Si", "Si", "Ti", "Ti", "Ti", "Ti", "Ti", "Ti", "Ti", "Ti", "Ti", "Ti", "Si", "Si", "Si", "Si", "Si", "Si", "Si", "Si", "Si", "Si", "Ti", "Ti", "Ti", "Ti", "Ti", "Ti", "Ti", "Ti", "Ti", "Ti", "Si", "Si", "Si", "Si", "Si"], "cartesian_positions_angstrom": [[-0.117, 12.182, -17.498], [0.767, 8.705, -17.459], [-5.407, 6.958, -17.466], [1.651, 5.24, -17.423], [-6.262, 10.473, -17.381], [-1.409, 9.957, -17.388], [-0.525, 6.48, -17.373], [-2.3, 13.448, -17.384], [-7.562, 8.215, -17.355], [0.308, 2.997, -17.313], [3.087, 9.388, -16.131], [-4.787, 14.676, -16.086], [-3.135, 7.552, -16.089], [-2.227, 4.072, -16.074], [-3.966, 11.091, -16.1], [-4.418, 5.328, -16.086], [-5.284, 8.826, -15.992], [0.892, 10.579, -16.005], [-6.1, 12.405, -15.914], [1.771, 7.165, -15.926], [-1.018, 11.892, -15.054], [-1.445, 6.171, -14.987], [-2.334, 9.642, -14.971], [-0.182, 8.448, -14.936], [0.726, 4.967, -14.944], [-3.145, 13.151, -14.884], [-6.178, 6.652, -14.856], [-3.892, 16.874, -14.824], [-6.893, 10.296, -14.712], [-0.619, 2.659, -14.103], [-3.596, 4.44, -13.485], [-4.336, 10.663, -13.246], [-4.404, 14.925, -13.171], [-4.172, 7.608, -13.131], [-0.125, 10.343, -12.825], [0.015, 6.612, -12.776], [-6.877, 10.841, -11.929], [-6.45, 6.633, -11.735], [-2.11, 2.326, -11.739], [-2.268, 6.628, -11.405], [-2.297, 10.902, -11.423], [2.278, 6.567, -11.376], [-6.606, 8.791, -10.131], [-2.145, 13.202, -10.107], [-6.567, 12.96, -10.137], [2.287, 8.875, -10.056], [-2.166, 4.372, -9.965], [-2.221, 8.776, -9.833], [-4.369, 13.1, -8.568], [-0.008, 13.099, -8.481], [0.049, 4.377, -8.482], [0.07, 8.783, -8.484], [-4.473, 8.751, -8.458], [-8.695, 8.744, -8.469], [0.013, 2.193, -6.935], [0.024, 6.574, -6.958], [0.004, 10.938, -6.925], [-4.388, 6.55, -6.943], [-4.378, 10.952, -6.953], [-4.379, 15.271, -6.97], [-6.555, 6.555, -5.408], [-6.555, 10.925, -5.408], [2.185, 6.555, -5.408], [-2.185, 2.185, -5.408], [-2.185, 6.555, -5.408], [-2.185, 10.925, -5.408], [-6.555, 8.74, -3.863], [2.185, 4.37, -3.863], [2.185, 8.74, -3.863], [-2.185, 4.37, -3.863], [-2.185, 8.74, -3.863], [-2.185, 13.11, -3.863], [-4.37, 4.37, -2.318], [-4.37, 8.74, -2.318], [-4.37, 13.11, -2.318], [0.0, 0.0, -2.318], [0.0, 4.37, -2.318], [0.0, 8.74, -2.318], [-4.37, 6.555, -0.772], [-4.37, 10.925, -0.772], [-4.37, 15.295, -0.772], [0.0, 2.185, -0.772], [0.0, 6.555, -0.772], [0.0, 10.925, -0.772], [-2.185, 2.185, 0.772], [-2.185, 6.555, 0.772], [-2.185, 10.925, 0.772], [-6.555, 6.555, 0.772], [-6.555, 10.925, 0.772], [2.185, 6.555, 0.772], [-2.185, 4.37, 2.318], [-2.185, 8.74, 2.318], [-2.185, 13.11, 2.318], [-6.555, 8.74, 2.318], [2.185, 4.37, 2.318], [2.185, 8.74, 2.318], [0.0, 0.0, 3.863], [0.0, 4.37, 3.863], [0.0, 8.74, 3.863], [-4.37, 4.37, 3.863], [-4.37, 8.74, 3.863], [-4.37, 13.11, 3.863], [0.0, 2.185, 5.408], [0.0, 6.555, 5.408], [0.0, 10.925, 5.408], [-4.37, 6.555, 5.408], [-4.37, 10.925, 5.408], [-4.37, 15.295, 5.408], [-6.554, 6.561, 6.955], [-6.551, 10.859, 6.959], [2.196, 6.552, 6.932], [-2.188, 2.182, 6.958], [-2.189, 6.56, 6.936], [-2.189, 10.962, 6.956], [-6.397, 13.08, 8.408], [-2.306, 8.757, 8.461], [-2.115, 4.391, 8.493], [2.18, 8.718, 8.496], [-2.207, 13.144, 8.523], [-6.568, 8.691, 8.568], [-0.098, 8.677, 9.901], [0.189, 4.332, 9.901], [-4.343, 4.587, 9.974], [-4.413, 17.296, 10.108], [-4.389, 8.812, 10.167], [-4.36, 13.11, 10.169], [-0.012, 11.012, 11.268], [0.23, 2.115, 11.385], [-0.044, 6.496, 11.424], [-4.428, 6.656, 11.779], [-4.604, 15.194, 11.777], [-4.355, 10.971, 11.816], [-2.163, 5.453, 12.66], [-1.954, 2.653, 12.765], [-1.934, 11.507, 13.148], [-2.332, 15.209, 13.242], [-6.845, 10.526, 13.478], [1.258, 7.116, 13.708], [0.265, 9.849, 13.683], [-4.973, 14.714, 14.697], [-2.862, 13.241, 14.71], [-3.319, 7.401, 14.723], [-7.947, 8.187, 14.7], [-4.207, 10.978, 14.721], [-2.042, 9.604, 14.761], [-1.071, 6.327, 14.804], [2.87, 9.318, 14.815], [-0.169, 2.86, 14.829], [-2.294, 4.068, 14.967], [-5.933, 12.484, 15.738], [-5.146, 8.844, 15.74], [-4.305, 5.33, 15.783], [1.052, 10.637, 15.949], [-1.175, 11.778, 15.96], [2.01, 7.202, 16.021], [0.629, 4.995, 16.018], [-0.232, 8.391, 16.034], [-6.451, 6.625, 16.045], [-7.254, 10.224, 16.049], [-3.639, 13.027, 17.222], [-4.488, 16.572, 17.246], [-2.809, 9.512, 17.25], [-1.948, 6.029, 17.257], [-4.958, 10.799, 17.256], [-1.06, 2.578, 17.283], [-4.132, 7.277, 17.276], [-5.765, 14.296, 17.34], [-3.262, 3.811, 17.372], [2.067, 9.075, 17.417], [-0.147, 4.696, 18.436], [-1.033, 8.158, 18.428], [-1.907, 11.654, 18.403], [-2.788, 15.16, 18.441], [-8.01, 9.945, 18.444], [1.172, 6.916, 18.538], [0.261, 10.403, 18.53], [-4.993, 5.173, 18.508], [-5.842, 8.675, 18.484], [-6.708, 12.184, 18.462], [-5.049, 14.537, 19.799], [2.834, 9.299, 19.822], [-2.429, 4.034, 19.79], [-3.329, 7.519, 19.751], [-4.196, 11.02, 19.751], [-3.752, 16.776, 19.868], [-0.252, 2.802, 19.881], [-1.149, 6.278, 19.876], [-2.032, 9.761, 19.858], [-2.898, 13.249, 19.85], [1.929, 7.164, 20.968], [1.049, 10.649, 20.953], [-4.202, 5.394, 20.937], [-5.078, 8.895, 20.929], [-5.946, 12.402, 20.934], [0.635, 4.927, 21.036], [-0.246, 8.41, 21.026], [-1.124, 11.892, 21.016], [-6.368, 6.648, 21.018], [-7.232, 10.164, 21.034], [-4.535, 16.542, 22.301], [-1.035, 2.566, 22.308], [-1.919, 6.044, 22.308], [-2.799, 9.532, 22.295], [-3.671, 13.032, 22.292], [-5.827, 14.299, 22.391], [2.043, 9.061, 22.401], [-3.209, 3.805, 22.379], [-4.092, 7.294, 22.358], [-4.962, 10.797, 22.364], [-0.135, 4.7, 23.479], [-1.025, 8.175, 23.462], [-1.908, 11.66, 23.446], [-2.779, 15.16, 23.454], [-8.009, 9.931, 23.469], [1.154, 6.933, 23.568], [0.264, 10.417, 23.54], [-4.987, 5.161, 23.519], [-5.858, 8.663, 23.524], [-6.709, 12.174, 23.563], [-5.055, 14.519, 24.833], [2.832, 9.303, 24.834], [-2.406, 4.025, 24.807], [-3.318, 7.534, 24.788], [-4.204, 11.032, 24.813], [-3.758, 16.766, 24.904], [-0.23, 2.809, 24.898], [-1.14, 6.285, 24.922], [-2.024, 9.77, 24.906], [-2.89, 13.261, 24.898]]}}], "notes_on_the_results": {"notes": ["the search could add or remove atoms at the chemical potentials given, as if from a reservoir, and the interface energy includes what that gained; had the two crystals been their only source, with pure elements left over, the same cells would give 1.79 J/m², or less if those elements reacted in turn"]}, "run_times": ["structure search with the learned potential PET-MAD, 3 runs (68 to 229 atoms): 474 to 1,560 s each on 16 vCPUs (AMD EPYC).", "r²SCAN relaxation in our DFT code, 2 runs (68 to 170 atoms): 60 to 136 s each on 16 vCPUs (AMD EPYC).", "r²SCAN single point in our DFT code (68 atoms): 255 s on 16 vCPUs (Intel Xeon).", "r²SCAN single point in our DFT code, 2 runs (170 to 229 atoms): 122 to 131 s each on 60 vCPUs (AMD EPYC, Intel Xeon).", "r²SCAN relaxation in our DFT code (229 atoms): 193 s on 60 vCPUs (Intel Xeon)."]}